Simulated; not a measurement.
{"series": "Splitting the dimer of MI2, in the gas", "what_changes": "the central atom, M", "about": "These values are gathered from the members' own records, and the series may have further members that aren't given here. A pair of members is compared in the methods that have both. The methods disagree on it if two put it in opposite orders, each by more than any stated margin, and it's otherwise too close to tell if one is within that margin. Signs are counted likewise. A percentage is null where the mean size is within the margin. Agreement between methods doesn't show that they're right.", "quantities": [{"quantity": "the reaction's enthalpy at 298 K, in kJ/mol", "methods_and_checks": ["Single points, in Gaussian bases, on PBE0-D3(BJ) structures, with shared vibrational and spin–orbit terms. CCSD(T) is in a triple-zeta basis, with MP2's correction to quadruple zeta. A member may never have been made. The check that follows covers only the members that are marked as within it. On 20 measured enthalpies of splitting dimers (halides of Li, Na, K, Al, Ga, In, Sn and Fe, and Al2Me6), ωB97M-V is off by a mean of 5 kJ/mol (3.1%), and passes the marks that were set beforehand."], "members": [{"member": "BeI2", "note": "The dimer is bridged by 2 I.", "ωB97M-V": 91.9, "PBE0-D3(BJ)": 106.9, "r²SCAN-D4": 89.5, "ωB97M(2)": 89.5, "CCSD(T)": 90.3}, {"member": "MgI2", "note": "The dimer is bridged by 2 I.", "ωB97M-V": 137.5, "PBE0-D3(BJ)": 146.3, "r²SCAN-D4": 140.3, "ωB97M(2)": 137.6, "CCSD(T)": 141.5}, {"member": "CaI2", "note": "The dimer is bridged by 3 I.", "ωB97M-V": 193.3, "PBE0-D3(BJ)": 197.5, "r²SCAN-D4": 192.1, "ωB97M(2)": 194.8, "CCSD(T)": 197.1}, {"member": "SrI2", "note": "The dimer is bridged by 3 I.", "ωB97M-V": 211.2, "PBE0-D3(BJ)": 211.9, "r²SCAN-D4": 206.6, "ωB97M(2)": 214.8, "CCSD(T)": 220.8}, {"member": "BaI2", "note": "The dimer is bridged by 3 I.", "ωB97M-V": 220.2, "PBE0-D3(BJ)": 210.8, "r²SCAN-D4": 204.0, "ωB97M(2)": 221.8, "CCSD(T)": 222.0}, {"member": "MnI2", "note": "The dimer is bridged by 2 I. In ωB97M-V, [MnI2]2 is a mixture of spins (⟨S²⟩ is 5.00, against 0.00 for a pure singlet), and its energy isn't corrected for that. In ωB97M-V the undecet of [MnI2]2 is only 8 kJ/mol higher, which is too little to be sure of its spin.", "ωB97M-V": 147.2, "PBE0-D3(BJ)": 145.3, "r²SCAN-D4": 143.1, "ωB97M(2)": 147.8}, {"member": "FeI2", "note": "It's within the check. The dimer is bridged by 2 I. In ωB97M-V, [FeI2]2 is a mixture of spins (⟨S²⟩ is 3.99, against 0.00 for a pure singlet), and its energy isn't corrected for that. In ωB97M-V the nonet of [FeI2]2 is only 10 kJ/mol higher, which is too little to be sure of its spin.", "ωB97M-V": 157.6, "PBE0-D3(BJ)": 159.2, "r²SCAN-D4": 177.0, "ωB97M(2)": 169.5}, {"member": "CoI2", "note": "The dimer is bridged by 2 I. In ωB97M-V, [CoI2]2 is a mixture of spins (⟨S²⟩ is 3.01, against 0.00 for a pure singlet), and its energy isn't corrected for that. In ωB97M-V the septet of [CoI2]2 is only 3 kJ/mol higher, which is too little to be sure of its spin. CoI2 has a degenerate ground state, whose spin–orbit lowering (about 6 kJ/mol to first order) is treated only roughly, and may be missed in part or wholly. Every method shares that error.", "ωB97M-V": 131.8, "PBE0-D3(BJ)": 138.4, "r²SCAN-D4": 136.4, "ωB97M(2)": 137.0}, {"member": "NiI2", "note": "The dimer is bridged by 3 I. In ωB97M-V, [NiI2]2 is a mixture of spins (⟨S²⟩ is 1.97, against 0.00 for a pure singlet), and its energy isn't corrected for that. In ωB97M-V the quintet of [NiI2]2 is only 8 kJ/mol higher, which is too little to be sure of its spin. ", "ωB97M-V": 134.4, "PBE0-D3(BJ)": 137.2, "r²SCAN-D4": 130.8, "ωB97M(2)": 154.0}, {"member": "ZnI2", "note": "The dimer is bridged by 2 I.", "ωB97M-V": 75.4, "PBE0-D3(BJ)": 84.3, "r²SCAN-D4": 80.3, "ωB97M(2)": 77.3, "CCSD(T)": 79.1}, {"member": "CdI2", "note": "The dimer is bridged by 2 I.", "ωB97M-V": 81.5, "PBE0-D3(BJ)": 84.6, "r²SCAN-D4": 82.2, "ωB97M(2)": 83.8, "CCSD(T)": 81.5}, {"member": "GeI2", "note": "The dimer is bridged by 2 I.", "ωB97M-V": 88.5, "PBE0-D3(BJ)": 100.9, "r²SCAN-D4": 88.2, "ωB97M(2)": 89.8, "CCSD(T)": 89.4}, {"member": "SnI2", "note": "It's within the check. The dimer is bridged by 2 I.", "ωB97M-V": 106.9, "PBE0-D3(BJ)": 114.0, "r²SCAN-D4": 102.1, "ωB97M(2)": 107.5, "CCSD(T)": 105.9}, {"member": "PbI2", "note": "The dimer is bridged by 2 I.", "ωB97M-V": 115.3, "PBE0-D3(BJ)": 118.6, "r²SCAN-D4": 108.3, "ωB97M(2)": 117.4, "CCSD(T)": 114.7}], "agreement": {"margin": 4.0, "all methods": {"on_each_member's_sign": {"agree": 14, "disagree": 0}, "on_each_pair's_order": {"agree": 83, "disagree": 3, "too_close_to_tell": 5}}, "PBE0-D3(BJ) against ωB97M-V": {"on_each_member's_sign": {"agree": 14, "disagree": 0}, "on_each_pair's_order": {"agree": 85, "disagree": 0, "too_close_to_tell": 6}, "mean_difference": 4.51, "mean_absolute_difference_as_percent_of_the_mean_size": 4.5, "mean_absolute_difference_in_changes_between_members_as_percent_of_their_mean_size": 12.7}, "r²SCAN-D4 against ωB97M-V": {"on_each_member's_sign": {"agree": 14, "disagree": 0}, "on_each_pair's_order": {"agree": 84, "disagree": 0, "too_close_to_tell": 7}, "mean_difference": -0.843, "mean_absolute_difference_as_percent_of_the_mean_size": 4.0, "mean_absolute_difference_in_changes_between_members_as_percent_of_their_mean_size": 15.4}, "ωB97M(2) against ωB97M-V": {"on_each_member's_sign": {"agree": 14, "disagree": 0}, "on_each_pair's_order": {"agree": 86, "disagree": 1, "too_close_to_tell": 4}, "mean_difference": 3.56, "mean_absolute_difference_as_percent_of_the_mean_size": 2.9, "mean_absolute_difference_in_changes_between_members_as_percent_of_their_mean_size": 9.7}, "CCSD(T) against ωB97M-V": {"on_each_member's_sign": {"agree": 10, "disagree": 0}, "on_each_pair's_order": {"agree": 42, "disagree": 0, "too_close_to_tell": 3}, "mean_difference": 2.06, "mean_absolute_difference_as_percent_of_the_mean_size": 2.0, "mean_absolute_difference_in_changes_between_members_as_percent_of_their_mean_size": 5.9}}}]}